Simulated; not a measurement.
{"formula": "Y2Ir2Al", "space_group": "C2/c", "property": "plasma frequency and Fermi velocity", "method": {"name": "r²SCAN", "program": "The DFT code and BoltzTraP2 26.3.1", "known_error": "In our tests on 28 metals, its plasma frequencies missed the measured ones by 13% in the median and were mostly too high, most of all in the magnets Fe and FeSn, at 1.7 and 2.6 times the measured."}, "notes": ["BoltzTraP2 interpolated the bands from 6388 irreducible k-points. The sums over the Fermi surface are at 300 K, without spin–orbit coupling. The plasma frequency is Drude's, unscreened. All electrons are taken to have one mean free path λ, which isn't calculated. Correlations that make electrons heavier are left out."], "values": {"plasma_frequency_eV": 2.3, "rms_fermi_velocity_1e5_m_per_s": 2.55, "resistivity_times_mean_free_path_1e-16_ohm_m2": 27.7, "lowest_plasma_frequency_eV": 1.6, "highest_plasma_frequency_eV": 2.87, "resistivity_times_mean_free_path_along_best_axis_1e-16_ohm_m2": 18.8, "resistivity_times_mean_free_path_along_worst_axis_1e-16_ohm_m2": 44.2}, "structure": {"cell": {"a": 10.043, "b": 5.472, "c": 7.62, "beta": 103.46}, "sites": [["Y", "8f", 0.1463, 0.1464, 0.1478], ["Ir", "8f", 0.1337, 0.3576, 0.5072], ["Al", "4e", 0, 0.6186, 0.25]], "relaxed_in": "r²SCAN", "starting_structure": "a calculated one from the Alexandria database"}, "ground_state": {"method": "r²SCAN", "program": "dft", "energy_above_hull_meV_per_atom": 8, "magnetic_order": "none"}, "notes_on_the_results": {"notes": ["The plasma frequency is 2.87 eV along c, 2.26 along b and 1.60 normal to the bc plane, with a root mean square of 2.30. On their own k-mesh, these sums have 0.64 states per eV and atom at the Fermi level.", "The resistivity times λ is 18.8 × 10⁻¹⁶ Ω m² at 2° from c, 30.7 along b and 44.2 at 2° from the normal to the bc plane, with a harmonic mean of 27.7.", "The remaining notes are on the crystal's structure and ground state.", "The crystal lies 8 meV per atom above another structure of this formula, one from OQMD in space group Immm."]}, "run_times": {"this_property": ["r²SCAN single point with band energies, 14 runs (10 atoms, 200 k-points): from 9 s (bands at 113 k-points) to 35 s (bands at 1,278 k-points) on 16 vCPUs (AMD EPYC), summing to 5.5 min.", "BoltzTraP2, band interpolation and Boltzmann transport, 4 runs (10 atoms, 6 bands): from 3 s (113 irreducible k-points) to 24 s (2,108 irreducible k-points) on 4 vCPUs (AMD EPYC), summing to 37 s.", "BoltzTraP2, band interpolation and Boltzmann transport (10 atoms, 6 bands, 6,388 irreducible k-points): 1.9 min on 32 vCPUs (AMD EPYC).", "Together these used 2.5 vCPU-hours."]}}